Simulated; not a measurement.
{"formula": "RbLuO2", "space_group": "R-3m", "property": "point defect", "of": {"defect": "interstitial H"}, "method": {"name": "DD-RSH-CAM supercell at one k-point, with the atoms held where r²SCAN left them after a search in PBEsol, and corrected for its size", "program": "VASP 6.6.1, with our DFT code for the band gap and the permittivities, and pydefect 0.10.1 for the correction", "known_error": "Hydrogen's levels were 0.13 eV from measured ones on average in eight semiconductors, though in wide gaps it came out deep where a shallow state is also seen."}, "notes": ["Charges from +1 to −1 were calculated, in a supercell of 48 atoms whose images lie 9.6 Å apart. There, at one mean-value k-point, away from Γ, VASP relaxed eleven defect structures with PBEsol, and then, with r²SCAN, the best at each charge that the defect held. A relaxation stops, often at its first step in the second functional, once it is predicted to gain under 4 meV more in the first or 8 meV in the second, and that gain is counted. One that runs out of steps may have up to 50 meV left. The size correction (after Kumagai and Oba) uses a static permittivity of 9.8 to 16.7 by axis.", "VASP then ran DD-RSH-CAM on four of the defect's structures and on the perfect cell, with the atoms held. Those are the states that were stable in r²SCAN or might become so, and the hybrid hasn't tested any other charge. The valence-band top is the perfect cell's highest level, moved by r²SCAN's step from its k-point to the true top, and the gap of 6.7 eV is DD-RSH-CAM's by our DFT code. DD-RSH-CAM's share of exact exchange falls from 100% at short range to 28% at long range, which is the inverse of the crystal's electronic permittivity, and is half way between at 0.3 Å.", "Only its likeliest places were calculated, so a lower one may have been missed. Only the nearest neighbours are listed, so longer bonds may be left out.", "In our tests on nine oxides of Zn, Cd or main-group metals, DD-RSH-CAM's gap was always wider than the measured one, by 0.7 eV on average. So this gap may be too wide, and levels may lie nearer one edge or both than is given.", "The remaining notes are on the crystal's structure and ground state.", "The gap in r²SCAN is typically 20 to 30% too narrow, by our tests."], "caution": "Some of these results are doubtful; see the notes after them.", "structure": {"cell": {"a": 3.4, "c": 19.464}, "sites": [["Rb", "3a", 0, 0, 0], ["Lu", "3b", 0, 0, 0.5], ["O", "6c", 0, 0, 0.2246]], "relaxed_in": "r²SCAN", "starting_structure": "a measured one from the Crystallography Open Database"}, "values": {"host_band_gap_eV": 6.71, "stable_charges": [1, -1], "transition_levels": [{"charges": "+1/-1", "above_valence_band_eV": 4.8, "below_conduction_band_eV": 1.91}]}, "ground_state": {"method": "r²SCAN", "program": "our DFT code", "energy_above_hull_meV_per_atom": 0, "magnetic_order": "none"}, "notes_on_the_results": {"notes": ["As the Fermi level rises through the gap, the defect's charge goes from +1 to −1. (+1/−1) lies 4.80 eV above the valence-band top and 1.91 eV below the conduction-band bottom. It takes more than one electron at once (negative U), and there the charge 0 lies 1.18 eV higher.", "Counting from the valence-band top, the study from r²SCAN's energies, in HSE06's gap of 5.0 eV, has (+1/−1) at 3.45 eV. That puts (+1/−1) 1.57 eV below HSE06's conduction-band bottom.", "At a charge of +1, it has 1 O at 0.97 Å. At a charge of −1, it has 1 Lu at 1.99 Å, 3 Rb at 2.30 Å and 3 O at 2.42 Å.", "Another form of this crystal is 2 meV per atom lower, so this one may be unstable to a distortion that this supercell can't hold."]}, "run_times": {"this_property": ["Our DFT code, r²SCAN DFPT permittivity and Born charges with their ground state (4 atoms, 196 k-points, further k-points of its own for the field's response): 10 s on 4 vCPUs (AMD EPYC).", "Our DFT code, RPA@r²SCAN dielectric matrix at one q-point with its ground state (4 atoms, 16 k-points, 583 empty bands, 150 eV screening cutoff): 5 s on 4 vCPUs (Intel Xeon).", "Our DFT code, DD-RSH-CAM single point (4 atoms, 100 k-points): 15 s on 16 vCPUs (Intel Xeon).", "Our DFT code, DD-RSH-CAM's screened stand-in single point with band energies (4 atoms, 100 k-points, bands at 1 k-point): 11 s on 16 vCPUs (AMD EPYC).", "Our DFT code, r²SCAN single point (4 atoms, 196 k-points): 6 s on 4 vCPUs (Intel Xeon).", "Our DFT code, HSE06 single point with band energies (4 atoms, 100 k-points, bands at 1 k-point): 11 s on 16 vCPUs (Intel Xeon).", "Our DFT code, r²SCAN single point with band energies (4 atoms, 432 k-points, bands at 4 k-points): 5 s on 4 vCPUs (Intel Xeon).", "Our DFT code, r²SCAN DFPT Γ-point phonons, permittivity and Born charges with their ground state (4 atoms, 196 k-points, further k-points of its own for the field's response): 21 s on 4 vCPUs (AMD EPYC).", "pydefect, finite-size charge corrections, 17 runs: 1 to 4 s each on 4 vCPUs, summing to 35 s.", "Its runs, timed or not, include those on the perfect crystal, and the semilocal search for the defect's structures."]}}